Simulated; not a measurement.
{"formula": "SnHPO4", "space_group": "P2_1/c", "property": "point defect", "of": {"defect": "F on O's site", "site": ["O", "4e", 0.4878, 0.0805, 0.7699]}, "method": {"name": "HSE06 supercell at one k-point, with the atoms held where r²SCAN+rVV10 left them after a search in PBEsol, and corrected for its size", "program": "VASP 6.6.1, with our DFT code for the band gap and the permittivities, and pydefect 0.10.1 for the correction"}, "notes": ["Charges from +3 to −1 were calculated, in a supercell of 112 atoms whose images lie 10.1 Å apart. There, at one mean-value k-point, away from Γ, VASP relaxed 18 defect structures with PBEsol, and then, with r²SCAN+rVV10, the best at each charge that the defect held. A relaxation stops, often at its first step in the second functional, once it is predicted to gain under 4 meV more in the first or 8 meV in the second, and that gain is counted. One that runs out of steps may have up to 50 meV left. The size correction (after Kumagai and Oba) uses a static permittivity of 10 to 44 by axis. Of three sites it is on the one that is lowest at a charge of +1, by 0.04 and 0.06 eV in PBEsol. Its other charges were started only there, and on another site its levels may differ. Of the four sites that O has, only three were calculated.", "Only the nearest neighbours are listed, so longer bonds may be left out.", "The remaining notes are on the crystal's structure and ground state.", "The gap in r²SCAN+rVV10 is typically 20 to 30% too narrow, by our tests."], "caution": "Some of these results are doubtful; see the notes after them.", "values": {"host_band_gap_eV": 4.45, "stable_charges": [1, -1], "transition_levels": [{"charges": "+1/-1", "above_valence_band_eV": 2.37, "below_conduction_band_eV": 2.08}]}, "structure": {"cell": {"a": 4.595, "b": 13.431, "c": 5.753, "beta": 98.37}, "sites": [["Sn", "4e", 0.0609, 0.1552, 0.119], ["H", "4e", 0.4118, 0.0131, 0.7093], ["P", "4e", 0.4184, 0.6506, 0.9251], ["O", "4e", 0.186, 0.7183, 0.7864], ["O", "4e", 0.3127, 0.2135, 0.4658], ["O", "4e", 0.3039, 0.59, 0.1151], ["O", "4e", 0.4878, 0.0805, 0.7699]], "relaxed_in": "r²SCAN+rVV10", "starting_structure": "a measured one from the Crystallography Open Database"}, "ground_state": {"method": "r²SCAN+rVV10", "program": "our DFT code", "energy_above_hull_meV_per_atom": 0, "magnetic_order": "none"}, "notes_on_the_results": {"notes": ["VASP then ran HSE06 on four of the defect's structures and on the perfect cell, with the atoms held. Those are the states that were stable in r²SCAN or might become so, and the hybrid hasn't tested any other charge. The valence-band top is the perfect cell's highest level, moved by r²SCAN's step from its k-point to the true top, and the gap of 4.5 eV is HSE06's by our DFT code. These values leave out spin–orbit coupling, which narrows the ground state's gap by 0.03 eV.", "As the Fermi level rises through the gap, the defect's charge goes from +1 to −1. (+1/−1) lies 2.37 eV above the valence-band top and 2.08 eV below the conduction-band bottom. It takes more than one electron at once (negative U), and there the charge 0 lies 1.45 eV higher.", "Counting from the valence-band top, the study from r²SCAN+rVV10's energies, in the same gap, has (+1/−1) at 2.22 eV.", "At a charge of +1, it has 1 P at 1.62 Å and 1 H at 1.63 Å, where O had 1 H at 1.01 Å and 1 P at 1.57 Å. At a charge of −1, it has 2 H at 2.01 to 2.30 Å and 2 Sn at 2.16 to 2.28 Å, where O had 1 H at 1.01 Å, and lies 1.5 Å off the site, and one H atom has moved 0.9 Å off its site.", "At a charge of +1, HSE06 leaves a force of 0.8 eV/Å, net of any in the perfect cell, on an atom, so that state might gain up to some tenths of an eV by relaxing.", "HSE06 often makes so wide a gap too narrow, by a few tenths of an eV or, in the widest, by over 2 eV, so levels may lie further from one edge or both than is given, and one just inside the true gap may be missed."], "on_the_method": {"known_error": "Twenty donors' levels were 0.13 eV from measured ones on average, but the eight deeper than 0.1 eV were 0.3 off and the worst 1.2."}}, "run_times": {"this_property": ["Our DFT code, r²SCAN single point (28 atoms, 30 k-points): 19 s on 4 vCPUs (AMD EPYC).", "Our DFT code, r²SCAN single point (28 atoms, 112 k-points): 16 s on 16 vCPUs (AMD EPYC).", "Our DFT code, r²SCAN single point with band energies, 2 runs (28 atoms, 30 k-points): 16 s (bands at 72 k-points) and 17 s (bands at 17 k-points) on 16 vCPUs.", "Our DFT code, HSE06 single point (28 atoms, 16 k-points): 72 s on 16 vCPUs (AMD EPYC).", "Our DFT code, r²SCAN single point with band energies (28 atoms, 72 k-points, bands at 4 k-points): 16 s on 16 vCPUs (AMD EPYC).", "Our DFT code, r²SCAN DFPT Γ-point phonons, permittivity and Born charges with their ground state (28 atoms, 30 k-points, further k-points of its own for the field's response): 73 s on 16 vCPUs (AMD EPYC).", "pydefect, finite-size charge corrections, 28 runs: 2 to 5 s each on 4 vCPUs (AMD EPYC), summing to 1.7 min.", "Its runs, timed or not, include those on the perfect crystal, and the semilocal search for the defect's structures."]}}